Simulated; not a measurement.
{"step": "TaF5* + Si* → TaF4* + SiF*", "covered_by": "Si*, 18 in the cell, or 11.8 a nm²", "face": "TaSi₂(10-12)", "about": "Part of a network of reactions for the thermal atomic layer deposition of TaSi2 on itself. The slab was cut from the crystal at rev-vdW-DF2's lattice (a = 4.800, c = 6.586 Å), and is 7.6 Å thick, with its lowest 52% of atoms held and Si outermost. In rev-vdW-DF2 it had the lowest surface energy of 24 endings of 6 low-index faces that aren't polar, each in its smallest cell, at chemical potentials midway between those of the film's equilibria with its two neighbouring solids. In rev-vdW-DF2's tests of this slab with Cl, CO and an adatom, a finer k-mesh than the energies' moved an energy of adsorption by up to 0.009 eV (0.6%), a wider cell (where the site was the same) by 0.01 eV (0.7%), and more held layers by 0.06 eV (3.8%), where the percentages are of those energies' mean size.", "method": "Plane-wave PAW DFT in our DFT code. rev-vdW-DF2 made the structures and vibrations, from starts that learned potentials proposed, and r²SCAN+rVV10, optB88-vdW and RPBE are single points on those structures. optB88-vdW is close kin to rev-vdW-DF2, so their agreement shows little. RPBE has no dispersion, so it binds large fragments too weakly, to the slab and to each other. A star marks what is adsorbed. Energies are electronic, with no zero-point energy unless they say so. PET-MAD ran with D3 dispersion. The slab is Ta27Si60, with its lowest 45 atoms held, in a cell of 1.53 nm² by 27.5 Å, with a dipole correction. Its k-mesh is 2×2 shifted for structures and 3×3 shifted for energies, which are extrapolated from a Gaussian smearing of 0.2 eV. Each energy had a search for lower electronic states. rev-vdW-DF2's also tested for a magnet, and the other methods have spin only where it found one. In a bond or a structure the slab's atoms are marked (s) and the layer's (l), and z is from the slab's highest atom under the layer alone. Atoms count as bonded within 1.22 times the sum of their covalent radii plus 0.1 Å, and hollows of different stacking aren't told apart. Wavenumbers are with the slab held still, so by the reduced mass the stretch of a bond to one of its atoms is too low, by up to about half where that atom is much the lighter. The layer is held still too, so the stretch of a heavy atom's bond to one of its light atoms can be several times too low. The layer serves as the surface. Its atoms stay near their places in the lowest arrangement found in which all touch the slab, and none of the slab's moves by over about 1.8 Å. Each energy is taken against that layer alone. Whatever the equation names is added to the whole layer. Whether such a layer would form, or last at a process's temperature, isn't tested here. Each reactant and product is at its lowest found, in a cell of its own with the whole layer.", "the_layer_alone_in_rev-vdW-DF2": {"copies_by_their_bonds": {"Si to 1 Si and 1 Ta": 5, "Si to 3 Si and 1 Ta": 4, "Si to 2 Si and 2 Ta": 4, "Si to 1 Si": 2, "Si to 4 Si and 2 Ta": 1, "Si to 1 Si and 2 Ta": 1, "no bond to the slab": 1}, "contacts_of_bonding_length_between_copies": {"Si–Si": 20}, "it_rebuilds_the_face": "It moves atoms of the slab by up to about 1.6 Å."}, "search": "The learned potential PET-MAD began 18 scans and 40 guesses with the bonds half made, and refined the lowest. DFT tried 3 of its lowest paths, and a lower one may exist. Moves between sites are taken to be faster than the step.", "known_errors": ["Against 15 barriers of small molecules on Ru, Rh, Ir and NiAl, derived from measurements (three are those of functionals that match molecular beams, one of them RPBE), the mean absolute error was 0.41 eV (46% of the mean size) in rev-vdW-DF2, 0.50 (55%) in r²SCAN+rVV10, 0.35 (39%) in optB88-vdW and 0.16 (18%) in RPBE. On average rev-vdW-DF2 put the 7 from the gas 0.56 eV (77%) too low, the 5 splittings on the surface 0.29 eV (31%) too low and the 3 recombinations 0.28 eV (22%) too high. In rev-vdW-DF2, 29 differences between them of over 0.2 eV (0.87 on average) were 58% off, and 86% had the right sign. So rev-vdW-DF2 missed our pass mark (0.2 eV and 25%, with differences under 50% off and 85% right in sign). RPBE met it. Trends between faces are barely tested. No measured case had a halogen, a precursor or a large ligand, or was on Mo or a silicide.", "In all 26 whole reactions that were checked against tabulated enthalpies (of metal halides, carbonyls and RuO₄), all four methods put the way from the gaseous precursor to the film too far uphill, by a mean 1.6 to 1.9 eV a molecule (47% to 57% of the mean size). Their spread doesn't show this error, and how it's shared among the steps is unknown.", "That check is of clean faces. Among spectators only two values were checked, water's binding among O on Ru and CO's barrier to burning among O on Rh (with 0.44 of a layer, against the measured 0.5), and the mean absolute error was 0.18 eV (20% of the mean size) in rev-vdW-DF2, 0.33 (37%) in r²SCAN+rVV10, 0.18 (21%) in optB88-vdW and 0.27 (30%) in RPBE. These are too few for a pass.", "A lower arrangement may exist. A fragment that is no step's reactant has seldom had such a start.", "Of 161 random states and tops on covered faces, a search twice as long from another seed found one lower by over 0.1 eV for 29 (18%), by 1.12 eV at most, and only a higher one for 25. It found one for 1 of the 2 that had none.", "In 14 random cases with no spin in the narrower cells, VASP's r²SCAN+rVV10 gave the saddles' heights over their two ends within 0.008 eV of this program's on average (1.0% of their mean size), and 0.04 eV at worst."], "outcome": "The top is a saddle that was converged on DFT's forces, with a negative curvature along its mode. DFT relaxations from its two sides gave the structures before and after it. Those could stop at 0.05 eV/Å, so either may be a shelf and no true minimum. It's the highest point of a path of several stages, not all of which DFT followed.", "top_above_the_reactants_eV": {"covered": {"rev-vdW-DF2": 0.93, "r²SCAN+rVV10": 0.99, "optB88-vdW": 1.08, "RPBE": 0.93, "range": "0.15 eV, 15% of their mean size (0.15 eV without RPBE)"}, "clean": {"rev-vdW-DF2": 0.65, "r²SCAN+rVV10": 0.71, "optB88-vdW": 0.72, "RPBE": 0.93}}, "rates": {"about": "By transition-state theory, at kT/h over the highest in free energy of the top and the two sides, with no tunnelling, diffusion or count of equivalent paths. Where two fragments meet, a constant is per site, and is to be multiplied by both coverages. The adsorbate's atoms vibrate harmonically on a rigid slab, with imaginary modes and those under 50 cm⁻¹ raised to that, which understates the entropy of what is loosely bound. They leave out the layer's own vibrations and the entropy of its arrangements. The products apart have no energy here, so no rise to them is counted.", "°C": [200, 300, 400], "forward": {"rev-vdW-DF2_zero_point_change_to_the_top_eV": -0.01, "rev-vdW-DF2_prefactor_over_the_top_at_300_°C_per_s": "2.5e+12", "log10_rate_constant_per_s": {"rev-vdW-DF2": [2.5, 4.2, 5.5], "r²SCAN+rVV10": [1.9, 3.7, 5.0], "optB88-vdW": [0.9, 3.0, 4.4], "RPBE": [2.5, 4.2, 5.5], "range": [1.6, 1.2, 1.1], "range_without_RPBE": [1.6, 1.2, 1.1]}}}, "in_rev-vdW-DF2": {"apart": {"TaF5*": "Ta to 1 Si", "Si*": "Si to 4 Si"}, "along_the_path": {"before": {"eV_against_the_top_on_the_structures_mesh": -0.05, "parting_Ta1–F2_Å": 2.16, "forming_F2–Si7_Å": 1.86, "bonded": "Ta to 1 Si; Si to 5 Si"}, "top": {"eV_against_the_top_on_the_structures_mesh": 0.0, "parting_Ta1–F2_Å": 2.64, "forming_F2–Si7_Å": 1.7, "bonded": "Ta to 1 Si; Si to 4 Si"}, "after": {"eV_against_the_top_on_the_structures_mesh": -0.27, "parting_Ta1–F2_Å": 3.98, "forming_F2–Si7_Å": 1.63, "bonded": "Ta to 1 Si; Si to 5 Si"}}, "at_the_top": {"bonds_to_the_slab_Å": {"Ta1–Si(l)": [2.73], "Si7–Si(l)": [2.38, 2.43, 2.49], "Si7–Si(s)": [2.8]}, "own_bonds_Å": {"Ta1–F2": 2.64, "Ta1–F3": 1.87, "Ta1–F4": 1.84, "Ta1–F5": 1.88, "Ta1–F6": 1.88, "F2–Si7": 1.7}, "bader_charge_e": 0.08, "bader_charges_e": {"Ta1": 2.77, "F2": -0.87, "F3": -0.61, "F4": -0.6, "F5": -0.65, "F6": -0.64, "Si7": 0.67}, "work_function_eV": {"the_layer_alone": 4.92, "with_it": 4.89}, "wavenumbers_cm-1": "40i 15 46 66 80 85 103 134 143 181 186 193 207 219 221 346 616 632 638 659 704", "structure_Å": "Ta1 0.00 0.00 4.16; F2 -1.83 -1.26 2.72; F3 -1.15 -1.04 5.21; F4 1.17 0.92 5.24; F5 1.07 -1.49 3.74; F6 -1.29 1.34 3.87; Si7 -1.98 -1.94 1.18; Si(l) 0.82 0.85 1.70; Si(s) -1.29 -3.53 -1.02; Si(l) -0.23 -0.54 0.08; Si(l) 0.19 -2.85 0.81; Si(l) -3.61 -3.57 0.39"}}, "notes": ["The equation's Si* is a further atom on the whole layer, which is often bound more weakly than the layer's own, and its coverage isn't the layer's. Handing the same piece to the layer's own atoms is another step, the plain splitting."], "doubts": ["Some of these results are doubtful; see the notes after them."], "notes_on_the_results": {"doubts": ["Si* moves an atom of the slab or the layer by 1.28 Å, so it doesn't simply lie on the face as that was cut.", "The new bond has already formed in the minimum before this top. DFT didn't follow the way there, so the barrier may be too low."]}, "run_times": ["a search for a fragment's layers with the learned potential PET-MAD (120 atoms): 3,167 s on 16 vCPUs (AMD EPYC).", "anneals by molecular dynamics, and relaxations with a learned potential, and not DFT (105 atoms): 94 s on one shared H100.", "relaxations with a learned potential, and not DFT (105 atoms): 2 s on one shared H100.", "rev-vdW-DF2 relaxation of a slab in our DFT code, 5 runs (105 atoms): 73 to 204 s each on 16 vCPUs (AMD EPYC).", "rev-vdW-DF2 single point on a slab in our DFT code, with a search for lower electronic states, 4 runs (105 to 112 atoms): 32 to 665 s each on 16 vCPUs (AMD EPYC, Intel Xeon).", "a search for a fragment's poses with the learned potential PET-MAD (111 atoms): 1,505 s on 16 vCPUs (AMD EPYC).", "a search for a step's saddles with the learned potential PET-MAD (112 atoms): 1,606 s on 16 vCPUs (Intel Xeon).", "rev-vdW-DF2 search for a saddle and its ends in our DFT code, with the learned potential PET-MAD choosing the steps (112 atoms): 1,460 s on 16 vCPUs (AMD EPYC).", "r²SCAN+rVV10 single point on a slab in our DFT code, with a search for lower electronic states, 2 runs (105 to 112 atoms): 628 to 741 s each on 16 vCPUs (Intel Xeon).", "optB88-vdW single point on a slab in our DFT code, with a search for lower electronic states, 2 runs (105 to 112 atoms): 74 to 107 s each on 16 vCPUs (AMD EPYC, Intel Xeon).", "RPBE single point on a slab in our DFT code, with a search for lower electronic states, 2 runs (105 to 112 atoms): 73 to 79 s each on 16 vCPUs (AMD EPYC).", "rev-vdW-DF2 force constants of an adsorbate by finite differences in our DFT code, 2 runs (112 atoms): 497 to 560 s each on 16 vCPUs (AMD EPYC)."]}